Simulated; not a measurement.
{"formula": "Li2AgNp3S8", "space_group": "R3m", "property": "refractive index and optical absorption", "method": {"name": "r²SCAN by independent particles, moved to HSE06's gap, without excitons, local fields, phonons or spin–orbit coupling", "program": "dft", "known_error": "We have no test on magnets, and in our tests on 54 other crystals with direct gaps over 1.2 eV, it missed the refractive index measured below the gap by 3% on average."}, "notes": ["Spin–orbit coupling, which is left out, splits a partly filled f shell, and may change the gap and this spectrum markedly.", "The onsets share the error of HSE06's gap. We have no test on such magnets, and in our tests on four magnetic dioxides of actinides HSE06 missed the measured gap by 0.3 eV on average.", "Coordinates of k are in the reciprocal axes of the conventional cell.", "The remaining notes are on the crystal's structure and ground state.", "A partly filled 5f shell has several states in r²SCAN, and a calculation can end in one that is up to 0.1 eV per atom above the lowest, with another gap and another ranking of the magnetic orders.", "The ground state's moments on neptunium are the spins alone, without the orbital moments that spin–orbit coupling brings. The real moments on neptunium, and their order, may be quite different, or they may vanish.", "r²SCAN puts the filled 5f levels of neptunium too high and the empty ones too low, so the real gap may be much wider than r²SCAN's.", "r²SCAN can choose the wrong magnetic order, or give one to a crystal that really has none."], "caution": "Some of these results are doubtful; see the notes after them.", "structure": {"cell": {"a": 8.029, "c": 18.14}, "sites": [["Li", "3a", 0, 0, 0], ["Li", "3a", 0, 0, 0.3877], ["Ag", "3a", 0, 0, 0.6077], ["Np", "9b", 0.167, 0.833, 0.8311], ["S", "3a", 0, 0, 0.2445], ["S", "3a", 0, 0, 0.7522], ["S", "9b", 0.1546, 0.8454, 0.0861], ["S", "9b", 0.1792, 0.8208, 0.5759]], "relaxed_in": "r²SCAN", "starting_structure": "a calculated one from the Alexandria database"}, "values": {"refractive_index_at_long_wavelengths": 2.75, "electronic_permittivity": 7.57, "refractive_index_at_589_nm": 2.76, "refractive_index_at_589_nm_by_polarisation": {"across c": 2.83, "along c": 2.63}, "birefringence_at_long_wavelengths": 0.39, "birefringence_at_589_nm": 0.447, "abbe_number": null, "onset_of_direct_absorption_at_1_per_μm_eV": 1.23, "onset_above_band_gap_eV": 0.2, "onset_of_direct_absorption_at_10_per_μm_eV": 1.47, "direct_absorption_at_589_nm_per_μm": 12, "efficiency_of_an_ideal_solar_cell_0.5_μm_thick_by_direct_absorption_percent": 26.0}, "ground_state": {"method": "r²SCAN", "program": "dft", "energy_above_hull_meV_per_atom": 65, "magnetic_order": "ferromagnetic", "kind_of_order_is_decided_in_this_method": false}, "notes_on_the_results": {"notes": ["Every transition is moved up by 0.68 eV, which makes the least direct gap 1.20 eV, as in HSE06. The band gap in HSE06 is 1.02 eV, and without phonons nothing is absorbed between the two.", "The transition across r²SCAN's least direct gap, at a point near k = (0.36, 0.25, 0.42), is weak: its Kane energy 2|p|²/m is 0.01 eV, as a mean over polarisations (0.01 across c and 0.02 along c). No transition at that point up to 3.0 eV higher has a mean Kane energy of 1 eV.", "The polarisations' onsets lie close together: their spread, from where one reaches 1 per μm to where all do, is 0.05 eV.", "Up to 8 eV, the mean ε₂, smoothed by 0.1 eV, has peaks of 4.5 at 1.6 eV and 5.7 at 4.3 eV.", "Light of 589 nm lies above the direct gap, so the index there is the real part of a complex one, which we haven't tested and which can change fast with the wavelength. The mean index rises by 0.0364 from 656 to 486 nm, for an Abbe number of 48.4, which doesn't count, since the crystal absorbs at or near those wavelengths.", "Sunlight (AM1.5G) offers 47.0 mA/cm² above the band gap of 1.02 eV, of which a film 500 nm thick on a mirror, with no reflection at its front, absorbs 38.9 by direct transitions. With only the radiative loss of a perfect absorber with that gap, a film's efficiency would be 26.0%. That is as uncertain as the absorption near the edge.", "The shift exceeds the gap that it corrects, so the strength of the absorption near the edge is uncertain. Where that absorption is strong, the index is uncertain too, even at long wavelengths. In a magnet one shift for all transitions is crude, and those within an ion's own shell, which colour many such crystals, are missing. Its magnetic order, with its orbitals, has less symmetry than the given structure, and so adds to any difference between polarisations. Domains, or warmth, would average that part out. With Np, spin–orbit coupling could lower the edge by anything from almost nothing to about 1.2 eV, and no value from this spectrum is corrected for that. If p, d or f levels of Np form a band edge, spin–orbit coupling mixes them, which can brighten a weak or forbidden transition, though not one that parity forbids. r²SCAN misplaces the f levels of Np, so the transitions from or to them are unreliable.", "The order of its spins splits polarisations that the given structure makes alike, so the spread of the onsets is unsure, and the birefringence may owe something to that order.", "The remaining notes are on the crystal's structure and ground state.", "The magnetic order is undecided, since an order that lay near or below parallel spins in rougher runs has no final run on this structure.", "A distortion to a lower symmetry strains the crystal by up to 0.7% and shifts atoms by up to 0.07 Å, which is averaged out in the structure that is given."]}, "run_times": {"this_property": ["HSE06 single point with band energies, 2 runs (14 atoms, 3×3×3 k-mesh, bands at 12 k-points, spin-polarised): 15 to 19 min each on 16 vCPUs.", "PBEsol+U single point, 2 runs (14 atoms, 12 k-points, spin-polarised): 68 s to 4.7 min each on 4 vCPUs (Intel Xeon).", "PBEsol+U search for the lowest filling of the orbitals (14 atoms, 12 k-points, spin-polarised, light settings): 7.7 min on 4 vCPUs (Intel Xeon).", "r²SCAN single point with independent-particle optics, with its SCF unconverged, 2 runs (14 atoms, 5×5×5 k-mesh, 99 empty bands, spin-polarised): 7.3 to 11 min each on 16 vCPUs (Intel Xeon).", "r²SCAN single point with independent-particle optics (14 atoms, 5×5×5 k-mesh, 99 empty bands, k·p interpolation between the k-points, spin-polarised): 24 min on 32 vCPUs (Intel Xeon).", "r²SCAN single point with independent-particle optics (14 atoms, 5×5×5 k-mesh, 1 k-point for the optics, 57 empty bands, spin-polarised): 20 min on 16 vCPUs (Intel Xeon).", "Together these used 33 vCPU-hours."]}}